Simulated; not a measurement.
{"material": "PtCu3", "space_group": "Pm-3m (221)", "method": "Plane-wave PAW DFT in our DFT code, on a perfect, fully ordered crystal, which may really be disordered, or stable only at another pressure or temperature. The main method, r²SCAN, relaxed it at 0 K within its space group, and searched its primitive cell for a lower electronic or magnetic state. Its Fermi surface is in r²SCAN, PBEsol, LAK (the meta-GGA of Lebeda, Aschebrock and Kümmel), HSE06 and r²SCAN with spin–orbit coupling, all from that structure and any moments, with no further search. Spin–orbit coupling is left out unless it's named. The interpolated bands were cut into sheets at a row of energies, for a thermal mean at 295 K, and Chambers's formula was summed over the electrons' semiclassical orbits on them, without magnetic breakdown. Except in any section on phonons, the scattering isn't calculated. Every state is assumed to have either the same mean free path λ or the same relaxation time, whose size then cancels from the weak-field Hall coefficient. In r²SCAN, PBEsol, LAK and HSE06 the sheets are the program's coarser ones, since the run with the usual ones failed. The Hall tensors for assumed scattering in r²SCAN, PBEsol, LAK and HSE06, at 295 K, and any bands' parts of them, come instead from further runs, in which our own code summed the weak-field limit of Chambers's formula over the sheets' triangles, with no orbits. Those sheets were cut at the usual accuracy, though in PBEsol, LAK and HSE06 without the program's optional refinement.", "definitions": "The Hall tensor R is that of E = (R B) × J, and is negative for electrons. Its mean is a third of its trace. The Hall density is 1/|eR|, from that mean, and counts the carriers only for a single round pocket. ρλ is the resistivity times an equal path, and its mean is that of the mean conductivity. The Hall mobility is the size of the mean R over the mean resistivity, so in an anisotropic metal it mixes directions. It's left out where the anisotropy is extreme, or puts it above the mobility for every choice of axes. The ballistic conductance is per area of the named plane. x lies along a, y in the plane of a and b, and z at right angles to both.", "tests": "Our tests, as shares of a Hall tensor's largest component (or of 0.5e-10 m³/C, if that is more), for assumed scattering: in the main method, finer meshes and sheets moved about 4,000 metals' tensors at 0 K by a median 0.3%, about one in 100 by over 10%, and the worst by 56%. Our own sum over the triangles stands in for the orbits where the usual sheets failed, where ρλ differs over tenfold between directions, or where the tensors at 0 and 295 K lie very far apart. In PBEsol, VASP with BoltzTraP2 repeated 131 cells of up to 8 atoms within a median 2.5% for equal paths and 5% for equal times, though a tenth were over about 20% off, and the worst 73%. The finer settings moved the mean transverse magnetoresistance at 100 T nm by a median 0.3% of itself and up to 20%, where it's over 0.001%. HSE06's k-mesh is twice as coarse as the others', and neither it nor the phonons' meshes were tested.", "lab_check": "Our Hall coefficients missed their lab check, which was fixed beforehand for equal paths. In 15 nonmagnetic compounds at room temperature, two of them silicides and none an aluminide, the main method's differed from the measured ones by a median 59%, with one sign wrong, and 5 of 14 elements' signs were wrong too. For equal times the compounds' differed by 57%, with no sign wrong. With the phonons' own scattering they differed by 39%, with no sign wrong, in the 14 that gave a value. Most of the measurements are of films or were read off figures, and three doubtful ones were left out. Other studies of three of our worst misses, which we looked for only afterwards, differ from those used by up to tenfold and lie nearer to ours, so these figures may overstate our errors up to twofold.", "series": ["The Cu–Pt system: Hall coefficients", "Crystals in Pm-3m with 3 Cu and 1 X in the primitive cell: Hall coefficients"], "doubts": ["Some of these results are doubtful; see the notes after them."], "with_the_phonons'_scattering": {"method": "The linearised Boltzmann equation was solved at 295 K, at each functional's own 0 K lattice and without spin–orbit coupling, with harmonic phonons and their couplings from density-functional perturbation theory. It leaves out thermal expansion, anharmonicity, defects and all other scattering. The mean free path is ρλ over the resistivity, averaged over three axes.", "by_method": {"r²SCAN": {"Hall_coefficient_1e-10_m3_C": -0.208, "resistivity_uohm_cm": 3.15, "mean_free_path_nm": 28.0, "Hall_mobility_cm2_V_s": 6.6, "cell_lengths_A": [3.684, 3.684, 3.684]}, "PBEsol": {"Hall_coefficient_1e-10_m3_C": -0.192, "resistivity_uohm_cm": 3.33, "mean_free_path_nm": 25.9, "Hall_mobility_cm2_V_s": 5.8, "cell_lengths_A": [3.667, 3.667, 3.667]}, "RPBE": {"Hall_coefficient_1e-10_m3_C": -0.254, "resistivity_uohm_cm": 3.57, "mean_free_path_nm": 25.7, "Hall_mobility_cm2_V_s": 7.1, "cell_lengths_A": [3.764, 3.764, 3.764]}}, "the_resistivity's_lab_check": "This method missed its lab check. At room temperature the main method differed from the measured phonon-limited resistivities of 10 compounds by a factor of 1.6 on average (7 too low). Studies of one compound can differ by 70%. It differed from 16 less certain values, most of which include defects' resistance, by a factor of 1.9 on average (15 too low)."}, "Hall_coefficient_at_295_K_for_assumed_scattering_1e-10_m3_C": {"r²SCAN": {"equal_mean_free_paths": 0.578, "equal_relaxation_times": -0.475}, "PBEsol": {"equal_mean_free_paths": 0.578, "equal_relaxation_times": -0.466}, "LAK": {"equal_mean_free_paths": 0.552, "equal_relaxation_times": -0.492}, "HSE06": {"equal_mean_free_paths": 1.18, "equal_relaxation_times": -0.214}, "r²SCAN with spin–orbit coupling": {"equal_mean_free_paths": 0.425, "equal_relaxation_times": -0.364}}, "its_mean_for_equal_paths": {"sign": "All 5 methods with a value have it positive, though they share that assumption.", "range_across_methods_1e-10_m3_C": 0.755, "as_percent_of_their_mean_size": 110.0, "equal_times_give_the_opposite_sign_in": ["r²SCAN", "PBEsol", "LAK", "HSE06", "r²SCAN with spin–orbit coupling"]}, "by_band_in_r²SCAN_for_equal_paths": {"about": "The bands near the Fermi level, upwards in energy, but for those with next to no part. Two that a screw axis sticks together on a face of the zone count as one.", "bands": [{"percent_of_the_conductivity": 1.0, "part_of_the_mean_Hall_coefficient_1e-10_m3_C": 0.179}, {"percent_of_the_conductivity": 96.8, "part_of_the_mean_Hall_coefficient_1e-10_m3_C": 0.623}, {"percent_of_the_conductivity": 1.6, "part_of_the_mean_Hall_coefficient_1e-10_m3_C": -0.141}, {"percent_of_the_conductivity": 0.5, "part_of_the_mean_Hall_coefficient_1e-10_m3_C": -0.086}]}, "magnetoresistance": {"about": "The rise of the resistivity in a field, in % and to no finer than 0.001, for equal paths. It depends only on the field times the path. A mean is over fields and currents along x, y and z. These values have no lab check.", "transverse_mean": {"r²SCAN": {"100 T nm": 0.83, "1000 T nm": 17.0}, "PBEsol": {"100 T nm": 0.87, "1000 T nm": 18.0}, "LAK": {"100 T nm": 0.84, "1000 T nm": 17.0}, "HSE06": {"100 T nm": 0.74, "1000 T nm": 17.0}, "r²SCAN with spin–orbit coupling": {"100 T nm": 0.71, "1000 T nm": 18.0}}, "longitudinal_mean": {"r²SCAN": {"100 T nm": 0.12, "1000 T nm": 2.1}, "PBEsol": {"100 T nm": 0.14, "1000 T nm": 2.5}, "LAK": {"100 T nm": 0.12, "1000 T nm": 2.1}, "HSE06": {"100 T nm": 0.14, "1000 T nm": 2.6}, "r²SCAN with spin–orbit coupling": {"100 T nm": 0.1, "1000 T nm": 2.8}}}, "Fermi_surface": {"r²SCAN": {"rho_lambda_1e-16_ohm_m2": 8.81, "mean_speed_1e5_m_s": 8.3, "ballistic_conductance_1e15_S_m2": {"(001)": 0.802, "(110)": 0.872, "(111)": 0.879}}, "PBEsol": {"rho_lambda_1e-16_ohm_m2": 8.74, "mean_speed_1e5_m_s": 7.65, "ballistic_conductance_1e15_S_m2": {"(001)": 0.809, "(110)": 0.878, "(111)": 0.883}}, "LAK": {"rho_lambda_1e-16_ohm_m2": 8.79, "mean_speed_1e5_m_s": 8.54, "ballistic_conductance_1e15_S_m2": {"(001)": 0.804, "(110)": 0.875, "(111)": 0.882}}, "HSE06": {"rho_lambda_1e-16_ohm_m2": 9.48, "mean_speed_1e5_m_s": 11.0, "ballistic_conductance_1e15_S_m2": {"(001)": 0.744, "(110)": 0.807, "(111)": 0.836}}, "r²SCAN with spin–orbit coupling": {"rho_lambda_1e-16_ohm_m2": 8.9, "mean_speed_1e5_m_s": 7.6, "ballistic_conductance_1e15_S_m2": {"(001)": 0.798, "(110)": 0.859, "(111)": 0.874}}}, "at_0_K": {"Hall_coefficient_1e-10_m3_C": {"r²SCAN": {"equal_mean_free_paths": 0.856, "equal_relaxation_times": -0.48}}, "largest_change_of_a_component_with_finer_meshes_and_sheets_in_r²SCAN": {"equal_mean_free_paths": {"1e-10_m3_C": 0.0, "percent_of_the_largest_component": 0.0}, "equal_relaxation_times": {"1e-10_m3_C": 0.002, "percent_of_the_largest_component": 0.3}}}, "copper_calculated_likewise": {"Hall_coefficient_at_295_K_1e-10_m3_C": {"with_the_phonons'_scattering": {"r²SCAN": -0.399, "PBEsol": -0.389, "RPBE": -0.477}, "equal_mean_free_paths": {"r²SCAN": -0.357, "PBEsol": -0.358, "LAK": -0.35, "HSE06": -0.375}, "equal_relaxation_times": {"r²SCAN": -0.452, "PBEsol": -0.453, "LAK": -0.444, "HSE06": -0.472}}, "transverse_magnetoresistance_at_100_T_nm_percent": {"r²SCAN": 0.027, "PBEsol": 0.027, "LAK": 0.027, "HSE06": 0.028}}, "structure_in_r²SCAN": {"conventional_cell": {"lengths_A": [3.6837, 3.6837, 3.6837], "angles_deg": [90.0, 90.0, 90.0]}, "primitive_vectors_A": [[3.6837, 0.0, 0.0], [0.0, 3.6837, 0.0], [0.0, 0.0, 3.6837]], "fractional_sites": [["Pt", 0.0, 0.0, 0.0], ["Cu", 0.0, 0.5, 0.5], ["Cu", 0.5, 0.0, 0.5], ["Cu", 0.5, 0.5, 0.0]]}, "notes_on_the_results": {"doubts": ["The mean Hall coefficient's sign depends on the scattering: r²SCAN's for equal paths is the opposite of that for equal times and the phonons' own scattering in r²SCAN, PBEsol and RPBE, and so may be wrong."]}, "run_times": ["r²SCAN relaxation of the crystal, with a search for lower electronic states, in our DFT code (4 atoms): 50 s on 32 vCPUs (Intel Xeon).", "r²SCAN Fermi sheets at 295 K, with their orbits in a magnetic field, in our DFT code, in which at least one calculation stopped for want of memory: 47 s on 16 vCPUs (AMD EPYC 9755).", "r²SCAN Fermi sheets at 295 K, with their orbits in a magnetic field, in our DFT code (4 atoms): 79 s on 16 vCPUs (Intel Xeon).", "r²SCAN Fermi sheets at 0 K, with their orbits in a magnetic field, in our DFT code, 2 runs (4 atoms): 11 to 26 s each on 16 vCPUs (AMD EPYC).", "PBEsol Fermi sheets at 295 K, with their orbits in a magnetic field, in our DFT code, in which at least one calculation stopped for want of memory: 170 s on 16 vCPUs (Intel Xeon).", "PBEsol Fermi sheets at 295 K, with their orbits in a magnetic field, in our DFT code (4 atoms): 17 s on 16 vCPUs (AMD EPYC).", "LAK Fermi sheets at 295 K, with their orbits in a magnetic field, in our DFT code, in which at least one calculation stopped for want of memory: 91 s on 16 vCPUs (Intel Xeon).", "LAK Fermi sheets at 295 K, with their orbits in a magnetic field, in our DFT code (4 atoms): 41 s on 16 vCPUs (Intel Xeon).", "HSE06 Fermi sheets at 295 K, with their orbits in a magnetic field, in our DFT code, in which at least one calculation stopped for want of memory: 61 s on 16 vCPUs (AMD EPYC).", "HSE06 Fermi sheets at 295 K, with their orbits in a magnetic field, in our DFT code (4 atoms): 25 s on 16 vCPUs (AMD EPYC).", "r²SCAN with spin–orbit coupling Fermi sheets at 295 K, with their orbits in a magnetic field, in our DFT code (4 atoms): 81 s on 16 vCPUs (AMD EPYC).", "r²SCAN phonons and their Hall coefficient, in our DFT code (4 atoms): 1,964 s on 32 vCPUs (Intel Xeon).", "PBEsol relaxation of the crystal, with a search for lower electronic states, in our DFT code (4 atoms): 12 s on 32 vCPUs (AMD EPYC).", "PBEsol phonons and their Hall coefficient, in our DFT code (4 atoms): 334 s on 32 vCPUs (AMD EPYC).", "RPBE relaxation of the crystal, with a search for lower electronic states, in our DFT code (4 atoms): 24 s on 32 vCPUs (AMD EPYC 9755).", "RPBE phonons and their Hall coefficient, in our DFT code (4 atoms): 420 s on 32 vCPUs (Intel Xeon).", "r²SCAN Fermi sheets at 295 K, for the sum over their triangles, in our DFT code (4 atoms): 159 s on 16 vCPUs (Intel Xeon).", "PBEsol Fermi sheets at 295 K, for the sum over their triangles, in our DFT code (4 atoms): 36 s on 16 vCPUs (AMD EPYC).", "LAK Fermi sheets at 295 K, for the sum over their triangles, in our DFT code (4 atoms): 203 s on 16 vCPUs (Intel Xeon).", "HSE06 Fermi sheets at 295 K, for the sum over their triangles, in our DFT code (4 atoms): 61 s on 16 vCPUs (AMD EPYC)."]}